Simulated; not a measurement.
{"formula": "Li3Ru2O6", "space_group": "C2/m", "property": "relaxed structure and formation energy", "method": {"name": "r²SCAN", "program": "dft", "known_error": "On oxides and halides in our tests, it missed measured formation enthalpies by 0.07 eV per atom and volumes by 1% on average. Its competing phases and elements may have used any of our builds. Put on one zero, their energies agreed within 0.13 meV per atom in nine of ten, but about one magnetic run in fifty ended in another state."}, "notes": ["A learned potential took the relaxation's first steps, and DFT finished it. No distortion of lower symmetry was looked for, except any that an order of spins or orbitals brings, so the crystal may be unstable against one.", "The hull is built from a list of measured and predicted phases of these elements, in the same method. Most of those were relaxed by a learned potential and then loosely by DFT, which in a few left the potential's cell as it was.", "In our tests the cohesive energies of 22 transition metals missed by 0.4 eV per atom on average, and a compound carries its elements' errors in proportion.", "A label such as Li1 counts that element's sites, in the structure's order.", "The formation energy is relative to bcc Li, hcp Ru and O₂ molecules.", "Our list of phases has no other structure of this formula, so none was compared.", "Its gap is called direct or indirect in the zone of the magnetic cell, which is twice as large as the crystal's primitive cell and folds its bands.", "The calculation leaves out spin–orbit coupling, which is strong on Ru, and can change or remove the moments, and with them the order and any gap.", "r²SCAN can choose the wrong magnetic order, or give one to a crystal that really has none."], "caution": "Some of these results are doubtful; see the notes after them.", "values": {"formation_energy_eV_per_atom": -1.581, "energy_above_hull_meV_per_atom": 60, "cohesive_energy_eV_per_atom": 4.71, "band_gap_eV": 0.26, "gap_is_direct": false, "least_direct_gap_eV": 0.28, "density_g_per_cm3": 5.04, "volume_Å3_per_atom": 9.55, "magnetic_order": "antiferromagnetic", "kind_of_order_is_decided_in_this_method": true, "net_moment_μB_per_formula_unit": 0.0, "dimensions_of_bonding": 3, "is_polar": false, "nearest_neighbours_Å": {"Ru–O": 1.96, "Li–O": 2.04}, "neighbours": {"Li1": "6 O (4 at 2.04 and 2 at 2.08 Å) [LiO₆ octahedron, angles 83 to 97°]", "Li2": "6 O (2 at 2.07 and 4 at 2.13 Å) [LiO₆ octahedron, angles 81 to 104°]", "Ru": "6 O (2 at 1.96, 2 at 1.98 and 2 at 1.99 Å) and 1 Ru at 2.51 Å [RuO₆ octahedron, angles 78 to 100°]", "O1": "2 Ru at 1.96 Å and 3 Li (2 at 2.07 and 1 at 2.08 Å)", "O2": "2 Ru at 1.98 and 1.99 Å and 3 Li (1 at 2.04 and 2 at 2.13 Å)"}, "shortest_distances_of_other_pairs_Å": {"Li–Li": 2.81, "Li–Ru": 2.85}, "lowest_mixture_of_other_formulas": [{"formula": "Li3RuO4", "space_group": "P2/c", "share_of_atoms": 0.727, "formation_energy_eV_per_atom": -1.808, "structure_is_from": "the Materials Project"}, {"formula": "RuO2", "space_group": "P4_2/mnm", "share_of_atoms": 0.273, "formation_energy_eV_per_atom": -1.193, "structure_is_from": "the Materials Project"}], "energy_above_that_mixture_meV_per_atom": 60}, "structure": {"cell": {"a": 5.104, "b": 8.488, "c": 5.066, "beta": 106.85}, "sites": [["Li", "2a", 0, 0, 0], ["Li", "4h", 0, 0.1654, 0.5], ["Ru", "4g", 0, 0.3519, 0], ["O", "4i", 0.2554, 0, 0.7472], ["O", "8j", 0.2321, 0.1807, 0.2121]], "relaxed_in": "r²SCAN", "before_relaxation": {"source": "a calculated one from the Open Quantum Materials Database", "space_group": "C2/m", "cell": {"a": 5.082, "b": 8.493, "c": 5.056, "beta": 107.54}, "sites": [["Li", "2a", 0, 0, 0], ["Li", "4h", 0, 0.1695, 0.5], ["Ru", "4g", 0, 0.355, 0], ["O", "4i", 0.2502, 0, 0.7373], ["O", "8j", 0.234, 0.1802, 0.2173]]}}, "notes_on_the_results": {"notes": ["Through its 6 O, Li1 shares edges with 4 Li and 6 Ru, and corners with 4 Li (Li–O–Li 168°). Through its 6 O, Li2 shares edges with 5 Li and 4 Ru, and corners with 2 Li (Li–O–Li 168°) and 4 Ru. Through its 6 O, Ru shares edges with 7 Li and 3 Ru, and corners with 4 Li.", "The relaxed crystal is itself among the listed phases, one from OQMD.", "The pattern of the opposed spins is in doubt, since the order that was lowest in rougher runs seems to lack a change of structure by which the ground state gained.", "In its magnetic order, a distortion strains the crystal by up to 0.6% and shifts atoms by up to 0.03 Å, which is averaged out in the structure that is given. Before that averaging, Ru has 6 O at 1.93 to 2.00 Å.", "Without a U, the gap in r²SCAN of a compound with moments on an open d shell can be several times too narrow."]}, "run_times": {"relaxation_and_ground_state": ["The learned potential PET-MAD, first guess at the structure, which DFT may not use (11 atoms): 12 s on 4 vCPUs (Intel Xeon).", "r²SCAN single point, 5 runs (11 atoms): from 6 s (192 k-points, light settings) to 20 s (192 k-points, spin-polarised, light settings) on 4 vCPUs (Intel Xeon), summing to 62 s.", "r²SCAN single point, 18 runs (spin-polarised): from 4 s (22 atoms, 96 k-points, light settings) to 36 s (22 atoms, 450 k-points) on 16 vCPUs, summing to 3.8 min.", "r²SCAN relaxation, 6 runs: from 10 s (11 atoms, 378 k-points, spin-polarised, 7 steps) to 63 s (22 atoms, 216 k-points, spin-polarised, 11 steps) on 16 vCPUs, summing to 2.8 min.", "r²SCAN single point with band energies, 3 runs (22 atoms, 256 k-points, spin-polarised): from 19 s (bands at 15 k-points) to 41 s (bands at 347 k-points) on 16 vCPUs (Intel Xeon), summing to 94 s.", "Together these used 2.3 vCPU-hours."]}}